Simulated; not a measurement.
{"formula": "Bi2Te3", "space_group": "R-3m", "property": "the optical frequencies, with the atoms that move in each", "method": {"name": "lattice dynamics at Γ, starting from the crystal as relaxed in r²SCAN", "program": "our DFT code", "run_in": "r²SCAN", "as_run": ["Our DFT code calculated the vibrations at Γ by perturbation theory in r²SCAN, for the relaxed crystal."], "in_general": "The harmonic frequencies at the zone centre of the primitive cell are calculated in the ground state's own method and magnetic order, for a metal or an insulator. They leave out the longitudinal shift, anharmonicity and the rest of the zone, so they can't show that a crystal is stable. Against 15 or more crystals' measurements, r²SCAN's and HSE06's highest frequency was typically 2 or 3% off, more if soft. Our DFT code gives the force constants, or VASP the forces on displaced atoms, from which our own scripts take them. The scripts impose the crystal's symmetry and the acoustic sum rule, and find the modes."}, "notes": ["Our DFT code calculated the vibrations at Γ by perturbation theory in r²SCAN, for the relaxed crystal."], "values": {"lowest_optical_vibration_at_Γ_in_cm⁻¹": 36, "highest_vibration_at_Γ_without_the_longitudinal_shift_in_cm⁻¹": 144}, "structure": {"cell": {"a": 4.417, "c": 32.441}, "sites": [["Bi", "6c", 0, 0, 0.3966], ["Te", "3a", 0, 0, 0], ["Te", "6c", 0, 0, 0.2175]], "relaxed_in": "r²SCAN", "starting_structure": "a measured one from the Crystallography Open Database"}, "notes_on_the_results": {"notes": ["Optical vibrations at Γ in cm⁻¹, each with the element that has the largest share of its kinetic energy: 36 (×2, 72% Bi), 58 (54% Bi), 61 (×2, 57% Te), 101 (×2, 96% Te), 106 (×2, 72% Te), 110 (96% Te), 136 (56% Te), 144 (54% Te). In a polar crystal these are the transverse frequencies.", "Each element's frequency in cm⁻¹, if one of its atoms moved in every primitive cell, all in step, with the other atoms held, as a root mean square over sites and directions: Bi 73 and Te 92. The root mean square of all the frequencies at Γ, with the three acoustic ones as zero, is 85 cm⁻¹."]}, "run_times": {"this_calculation": ["Our DFT code, r²SCAN DFPT Γ-point phonons with their ground state, 2 runs (5 atoms): 2.1 min (121 k-points) and 27 min (578 k-points) on 16 vCPUs (Intel Xeon)."]}}